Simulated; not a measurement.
{"series": "The ions of Zr(NH2)(NMe2)ₙ, in the gas", "what_changes": "the number of NMe2 ligands, n", "about": "These values are gathered from the members' own records, and the series may have further members that aren't given here. A pair of members is compared in the methods that have both. The methods disagree on it if two put it in opposite orders, each by more than any stated margin, and it's otherwise too close to tell if one is within that margin. Signs are counted likewise. A percentage is null where the mean size is within the margin. Agreement between methods doesn't show that they're right.", "quantities": [{"quantity": "the vertical ionisation energy, in eV", "methods_and_checks": ["Single points in PySCF, in a triple-zeta basis with diffuse functions (quadruple zeta for CCSD(T)), on ωB97X-D3(BJ) structures, with a shared spin–orbit shift and, unless the value is vertical, zero-point energy. A member may never have been made. The check that follows covers only the members that are marked as within it. On 24 measured vertical ionisation energies of transition metals' compounds (d⁰ and d¹⁰ halides and oxides, metallocenes and two carbonyls), ωB97M-V is off by a mean of 0.22 eV (2.3%), which passes the limit of 5% that was set beforehand, as do its trends."], "members": [{"member": "Zr(NH2)", "note": "The methods disagree on the spin of Zr(NH2): the quartet is lower in PBE0-D3(BJ) and r²SCAN-D4, by up to 0.06 eV. The relaxed Zr(NH2) is taken as the doublet in every method. In the reference determinant of B2GP-PLYP-D3(BJ), Zr(NH2) is a mixture of spins (⟨S²⟩ is 0.93, against 0.75 for a pure doublet), which makes B2GP-PLYP-D3(BJ) less sure.", "ωB97M-V": 6.08, "PBE0-D3(BJ)": 5.91, "r²SCAN-D4": 5.89, "B2GP-PLYP-D3(BJ)": 6.02, "CCSD(T)": 6.24}, {"member": "Zr(NH2)(NMe2)", "note": "The methods disagree on the spin of Zr(NH2)(NMe2): the triplet is lower in PBE0-D3(BJ) and r²SCAN-D4, by up to 0.04 eV. The relaxed Zr(NH2)(NMe2) is taken as the singlet in every method. The lowest state of Zr(NH2)(NMe2)⁺ at the neutral's structure differs from the neutral's by more than one electron's orbital, so a spectrum's first strong band may be another's. Its own record has more doubts.", "ωB97M-V": 5.83, "PBE0-D3(BJ)": 5.83, "r²SCAN-D4": 5.8, "B2GP-PLYP-D3(BJ)": 5.83, "CCSD(T)": 6.01}, {"member": "Zr(NH2)(NMe2)2", "ωB97M-V": 5.4, "PBE0-D3(BJ)": 5.38, "r²SCAN-D4": 5.39, "B2GP-PLYP-D3(BJ)": 5.32}], "agreement": {"margin": 0.05, "all methods": {"on_each_member's_sign": {"agree": 3, "disagree": 0}, "on_each_pair's_order": {"agree": 3, "disagree": 0}}, "PBE0-D3(BJ) against ωB97M-V": {"on_each_member's_sign": {"agree": 3, "disagree": 0}, "on_each_pair's_order": {"agree": 3, "disagree": 0}, "mean_difference": -0.0633, "mean_absolute_difference_as_percent_of_the_mean_size": 1.1, "mean_absolute_difference_in_changes_between_members_as_percent_of_their_mean_size": 25.0}, "r²SCAN-D4 against ωB97M-V": {"on_each_member's_sign": {"agree": 3, "disagree": 0}, "on_each_pair's_order": {"agree": 3, "disagree": 0}, "mean_difference": -0.0767, "mean_absolute_difference_as_percent_of_the_mean_size": 1.3, "mean_absolute_difference_in_changes_between_members_as_percent_of_their_mean_size": 26.5}, "B2GP-PLYP-D3(BJ) against ωB97M-V": {"on_each_member's_sign": {"agree": 3, "disagree": 0}, "on_each_pair's_order": {"agree": 3, "disagree": 0}, "mean_difference": -0.0467, "mean_absolute_difference_as_percent_of_the_mean_size": 0.8, "mean_absolute_difference_in_changes_between_members_as_percent_of_their_mean_size": 11.8}, "CCSD(T) against ωB97M-V": {"on_each_member's_sign": {"agree": 2, "disagree": 0}, "on_each_pair's_order": {"agree": 1, "disagree": 0}, "mean_difference": 0.17, "mean_absolute_difference_as_percent_of_the_mean_size": 2.9, "mean_absolute_difference_in_changes_between_members_as_percent_of_their_mean_size": 8.0}}}, {"quantity": "the adiabatic ionisation energy, in eV", "methods_and_checks": ["Single points in PySCF, in a triple-zeta basis with diffuse functions (quadruple zeta for CCSD(T)), on ωB97X-D3(BJ) structures, with a shared spin–orbit shift and, unless the value is vertical, zero-point energy. A member may never have been made. Each ion has the lowest form that any start reached. Other isomers weren't searched for, and may lie lower. The check that follows covers only the members that are marked as within it. On 23 measured adiabatic ionisation energies of transition metals' compounds (small oxides, carbonyls, Cp compounds and three monofluorides), ωB97M-V is off by a mean of 0.22 eV (2.9%), which passes the limit of 5% that was set beforehand, as do its trends."], "members": [{"member": "Zr(NH2)", "note": "The methods disagree on the spin of Zr(NH2): the quartet is lower in PBE0-D3(BJ) and r²SCAN-D4, by up to 0.06 eV. The relaxed Zr(NH2) is taken as the doublet in every method. In the reference determinant of B2GP-PLYP-D3(BJ), Zr(NH2) is a mixture of spins (⟨S²⟩ is 0.93, against 0.75 for a pure doublet), which makes B2GP-PLYP-D3(BJ) less sure.", "ωB97M-V": 6.07, "PBE0-D3(BJ)": 5.89, "r²SCAN-D4": 5.88, "B2GP-PLYP-D3(BJ)": 6.01, "CCSD(T)": 6.23}, {"member": "Zr(NH2)(NMe2)", "note": "The methods disagree on the spin of Zr(NH2)(NMe2): the triplet is lower in PBE0-D3(BJ) and r²SCAN-D4, by up to 0.04 eV. The relaxed Zr(NH2)(NMe2) is taken as the singlet in every method. In ωB97M-V, Zr(NH2)(NMe2) is a mixture of spins (⟨S²⟩ is 0.56, against 0.00 for a pure singlet), and no energy is corrected for that.", "ωB97M-V": 5.67, "PBE0-D3(BJ)": 5.6, "r²SCAN-D4": 5.6, "B2GP-PLYP-D3(BJ)": 5.56, "CCSD(T)": 5.7}, {"member": "Zr(NH2)(NMe2)2", "ωB97M-V": 5.34, "PBE0-D3(BJ)": 5.33, "r²SCAN-D4": 5.37, "B2GP-PLYP-D3(BJ)": 5.29}], "agreement": {"margin": 0.05, "all methods": {"on_each_member's_sign": {"agree": 3, "disagree": 0}, "on_each_pair's_order": {"agree": 3, "disagree": 0}}, "PBE0-D3(BJ) against ωB97M-V": {"on_each_member's_sign": {"agree": 3, "disagree": 0}, "on_each_pair's_order": {"agree": 3, "disagree": 0}, "mean_difference": -0.0867, "mean_absolute_difference_as_percent_of_the_mean_size": 1.5, "mean_absolute_difference_in_changes_between_members_as_percent_of_their_mean_size": 23.3}, "r²SCAN-D4 against ωB97M-V": {"on_each_member's_sign": {"agree": 3, "disagree": 0}, "on_each_pair's_order": {"agree": 3, "disagree": 0}, "mean_difference": -0.0767, "mean_absolute_difference_as_percent_of_the_mean_size": 1.7, "mean_absolute_difference_in_changes_between_members_as_percent_of_their_mean_size": 30.1}, "B2GP-PLYP-D3(BJ) against ωB97M-V": {"on_each_member's_sign": {"agree": 3, "disagree": 0}, "on_each_pair's_order": {"agree": 3, "disagree": 0}, "mean_difference": -0.0733, "mean_absolute_difference_as_percent_of_the_mean_size": 1.3, "mean_absolute_difference_in_changes_between_members_as_percent_of_their_mean_size": 8.2}, "CCSD(T) against ωB97M-V": {"on_each_member's_sign": {"agree": 2, "disagree": 0}, "on_each_pair's_order": {"agree": 1, "disagree": 0}, "mean_difference": 0.095, "mean_absolute_difference_as_percent_of_the_mean_size": 1.6, "mean_absolute_difference_in_changes_between_members_as_percent_of_their_mean_size": 32.5}}}, {"quantity": "the adiabatic electron affinity, in eV", "methods_and_checks": ["Single points in PySCF, in a triple-zeta basis with diffuse functions (quadruple zeta for CCSD(T)), on ωB97X-D3(BJ) structures, with a shared spin–orbit shift and, unless the value is vertical, zero-point energy. A member may never have been made. Each ion has the lowest form that any start reached. Other isomers weren't searched for, and may lie lower. The check that follows covers only the members that are marked as within it. On 36 measured adiabatic electron affinities of transition metals' compounds (mostly oxides and carbonyls, with only two halides), ωB97M-V is off by a mean of 0.20 eV (9.8%), which passes the limit of 12% that was set beforehand, as do its trends."], "members": [{"member": "Zr(NH2)", "note": "The methods disagree on the spin of Zr(NH2): the quartet is lower in PBE0-D3(BJ) and r²SCAN-D4, by up to 0.06 eV. The relaxed Zr(NH2) is taken as the doublet in every method. In the reference determinant of B2GP-PLYP-D3(BJ), Zr(NH2) is a mixture of spins (⟨S²⟩ is 0.93, against 0.75 for a pure doublet), which makes B2GP-PLYP-D3(BJ) less sure. Its own record has more doubts.", "ωB97M-V": 0.43, "PBE0-D3(BJ)": 0.58, "r²SCAN-D4": 0.58, "B2GP-PLYP-D3(BJ)": 0.4, "CCSD(T)": 0.45}, {"member": "Zr(NH2)(NMe2)", "note": "The methods disagree on the spin of Zr(NH2)(NMe2): the triplet is lower in PBE0-D3(BJ) and r²SCAN-D4, by up to 0.04 eV. The relaxed Zr(NH2)(NMe2) is taken as the singlet in every method. In ωB97M-V, Zr(NH2)(NMe2) is a mixture of spins (⟨S²⟩ is 0.56, against 0.00 for a pure singlet), and no energy is corrected for that. Its own record has more doubts.", "ωB97M-V": 0.45, "PBE0-D3(BJ)": 0.43, "r²SCAN-D4": 0.38, "B2GP-PLYP-D3(BJ)": 0.44, "CCSD(T)": 0.56}, {"member": "Zr(NH2)(NMe2)2", "ωB97M-V": 0.08, "PBE0-D3(BJ)": 0.01, "r²SCAN-D4": 0.0, "B2GP-PLYP-D3(BJ)": 0.17}], "agreement": {"margin": 0.05, "all methods": {"on_each_member's_sign": {"agree": 2, "disagree": 0, "too_close_to_tell": 1}, "on_each_pair's_order": {"agree": 2, "disagree": 1}}, "PBE0-D3(BJ) against ωB97M-V": {"on_each_member's_sign": {"agree": 2, "disagree": 0, "too_close_to_tell": 1}, "on_each_pair's_order": {"agree": 2, "disagree": 0, "too_close_to_tell": 1}, "mean_difference": 0.02, "mean_absolute_difference_as_percent_of_the_mean_size": 25.0, "mean_absolute_difference_in_changes_between_members_as_percent_of_their_mean_size": 59.5}, "r²SCAN-D4 against ωB97M-V": {"on_each_member's_sign": {"agree": 2, "disagree": 0, "too_close_to_tell": 1}, "on_each_pair's_order": {"agree": 2, "disagree": 0, "too_close_to_tell": 1}, "mean_difference": 0.0, "mean_absolute_difference_as_percent_of_the_mean_size": 31.2, "mean_absolute_difference_in_changes_between_members_as_percent_of_their_mean_size": 62.2}, "B2GP-PLYP-D3(BJ) against ωB97M-V": {"on_each_member's_sign": {"agree": 3, "disagree": 0}, "on_each_pair's_order": {"agree": 2, "disagree": 0, "too_close_to_tell": 1}, "mean_difference": 0.0167, "mean_absolute_difference_as_percent_of_the_mean_size": 13.5, "mean_absolute_difference_in_changes_between_members_as_percent_of_their_mean_size": 32.4}, "CCSD(T) against ωB97M-V": {"on_each_member's_sign": {"agree": 2, "disagree": 0}, "on_each_pair's_order": {"agree": 0, "disagree": 0, "too_close_to_tell": 1}, "mean_difference": 0.065, "mean_absolute_difference_as_percent_of_the_mean_size": 14.8, "mean_absolute_difference_in_changes_between_members_as_percent_of_their_mean_size": null}}}, {"quantity": "the peak of the total cross section for ionisation by electrons, in Å²", "methods_and_checks": ["The binary-encounter-Bethe (BEB) model, on PySCF's Hartree–Fock orbitals with its threshold moved to DFT's ionisation energy, or on G₀W₀'s levels from ωB97X-D3(BJ). Both have core potentials beyond Ne. On 1 measured peak cross section of a transition metal's compound, BEB on Hartree–Fock's levels is off by 0.30 Å² (2.0%), but that is too few to judge."], "members": [{"member": "Zr(NH2)", "note": "The methods disagree on the spin of Zr(NH2): the quartet is lower in PBE0-D3(BJ) and r²SCAN-D4, by up to 0.06 eV. The relaxed Zr(NH2) is taken as the doublet in every method. In the reference determinant of B2GP-PLYP-D3(BJ), Zr(NH2) is a mixture of spins (⟨S²⟩ is 0.93, against 0.75 for a pure doublet), which makes B2GP-PLYP-D3(BJ) less sure.", "BEB on Hartree–Fock's levels": 9.0, "BEB on G₀W₀'s levels": 10.4}, {"member": "Zr(NH2)(NMe2)", "note": "The methods disagree on the spin of Zr(NH2)(NMe2): the triplet is lower in PBE0-D3(BJ) and r²SCAN-D4, by up to 0.04 eV. The relaxed Zr(NH2)(NMe2) is taken as the singlet in every method. In ωB97M-V, Zr(NH2)(NMe2) is a mixture of spins (⟨S²⟩ is 0.56, against 0.00 for a pure singlet), and no energy is corrected for that.", "BEB on Hartree–Fock's levels": 15.9, "BEB on G₀W₀'s levels": 18.5}, {"member": "Zr(NH2)(NMe2)2", "BEB on Hartree–Fock's levels": 23.3, "BEB on G₀W₀'s levels": 26.7}], "agreement": {"BEB on G₀W₀'s levels against BEB on Hartree–Fock's levels": {"on_each_member's_sign": {"agree": 3, "disagree": 0}, "on_each_pair's_order": {"agree": 3, "disagree": 0}, "mean_difference": 2.47, "mean_absolute_difference_as_percent_of_the_mean_size": 15.4, "mean_absolute_difference_in_changes_between_members_as_percent_of_their_mean_size": 14.0}}}, {"quantity": "the mean static electronic polarisability, in Å³", "methods_and_checks": ["ωB97M-V without its VV10 term, in PySCF, with all electrons in x2c-TZVPPall and diffuse functions. The polarisability is the electronic part alone, from the dipole in small static fields. The check that follows covers only the members that are marked as within it. On 16 measured polarisabilities (of hydrides, halides, three metallocenes and OsO4), ωB97M-V is off by a mean of 0.31 Å³ (3.6%), which passes the limit of 6% that was set beforehand, as do its trends."], "members": [{"member": "Zr(NH2)", "note": "The methods disagree on the spin of Zr(NH2): the quartet is lower in PBE0-D3(BJ) and r²SCAN-D4, by up to 0.06 eV. The relaxed Zr(NH2) is taken as the doublet in every method. In the reference determinant of B2GP-PLYP-D3(BJ), Zr(NH2) is a mixture of spins (⟨S²⟩ is 0.93, against 0.75 for a pure doublet), which makes B2GP-PLYP-D3(BJ) less sure.", "ωB97M-V": 18.6}, {"member": "Zr(NH2)(NMe2)", "note": "The methods disagree on the spin of Zr(NH2)(NMe2): the triplet is lower in PBE0-D3(BJ) and r²SCAN-D4, by up to 0.04 eV. The relaxed Zr(NH2)(NMe2) is taken as the singlet in every method. In ωB97M-V, Zr(NH2)(NMe2) is a mixture of spins (⟨S²⟩ is 0.56, against 0.00 for a pure singlet), and no energy is corrected for that.", "ωB97M-V": 19.7}, {"member": "Zr(NH2)(NMe2)2", "ωB97M-V": 20.8}]}]}